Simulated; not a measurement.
{"film": "amorphous LaAlO₃", "guest": "Hf", "charge": "+4", "method": "Plane-wave PAW DFT in our DFT code, at Γ, in fixed periodic cells with one added atom of the guest. Many starts were proposed by a learned potential, and r²SCAN found every structure here, with a cutoff of 330 eV, coarse grids and a held total spin. Energies are single points at those structures, with a free spin and the program's search for lower electronic states, in r²SCAN, r²SCAN+rVV10 and PBEsol at 570 eV, and in HSE06 and DD-PBE0 at 510 eV. (The cutoffs are smooth, and the program's warnings quote their upper ends, 10% higher.) Another method may prefer another site, spin or path than r²SCAN's. DD-PBE0 is PBE0 with 1/ε∞ of exact exchange, here 0.29. A full shell with a wide gap was tested for a magnetic state only in r²SCAN. There is no spin–orbit coupling, and no thermal or zero-point term. A cell's highest filled and lowest empty Kohn–Sham levels are given where they lie at the guest, shifted for its images, which can put them outside the gap.", "cells": "The film is modelled by 6 periodic cells, with no surface, which were chosen from 8 for a low energy and a wide gap. First the learned potential PET-MAD-S 1.6 quenched them from the melt at a median rate of about 60 K/ps, with springs to keep hot anions from pairing. r²SCAN, in an earlier build of our DFT code, then aged each by keeping whichever of over 100 local disturbances lowered it, and r²SCAN+rVV10 relaxed it to zero stress. This record uses 2 of them.", "check_against_measurements": "This film and charge haven't been checked. In the method's main check, which it missed, singly charged ions' barriers in SiO₂ and As₂Se₃ were about a quarter too low. Six looser comparisons were from 56% too low to 31% too high, and four disputed or doubtful measurements were missed by factors of 2 to 9.", "known_errors": "Cells' barriers scatter by a median 21% of their mean. A missed chain leaves a barrier too high, and a missed site too low. Searched twice as hard from another seed, 11 barriers under 2.8 eV moved by a mean of 7% (37% at worst). Higher ones are usually too high: 11 moved by a mean of 12% (39% at worst), mostly downwards. The RPA, at r²SCAN's structures, differed from 113 full shells' barriers by a mean of 4%, and VASP's r²SCAN from 14 barriers by 1%. In cells four times as large, 9 barriers at charge +1 moved by a mean of 1.4%, and 3 other saddles weren't found again. Real films have rarer and deeper traps, and other defects, than a few small cells do.", "film_alone": {"atoms_in_a_cell": {"Al": 21, "La": 21, "O": 63}, "density_g_per_cm3": 4.99, "r²SCAN_permittivity_at_Γ_as_a_median_of_three_cells": {"static": 16.14, "optical": 3.48}, "gap_at_Γ_eV": {"r²SCAN": 4.15, "r²SCAN+rVV10": 4.06, "PBEsol": 3.61, "HSE06": 5.2, "DD-PBE0": 6.3}}, "definitions": "A cell's barrier is the highest top on the lowest chain of hops found that takes the guest from its lowest site to a site at least 10 Å away, and counts from the lowest site. The search, in r²SCAN, pulled the guest from the low sites in many directions, ran elastic bands between some of them, converged the saddles that mattered, and relaxed to both sides of each. The other methods were run only at the first site and r²SCAN's one or two highest tops, so they can miss their own highest. It's that atom's own barrier, with no field and no other defect. The charge is the whole cell's, and the barrier has no correction for its images. The film's strain energy is that of its atoms as they stand, with the guest taken away, over the untouched film. Its lasting change compares the last site with the first, each emptied and relaxed. Two of the film's atoms count as bonded up to 0.33 Å over their covalent radii's sum, unless both are Si, Ge, B or P and they share two or more N, O or C neighbours. A bond is listed as broken or made only if their distance also changes by over 0.5 Å, and a metal's contacts with metals, Si or Ge aren't listed.", "this_charge's_mean_energy_over_the_stablest_at_mid-gap_eV": {"r²SCAN": 0.0, "HSE06": 0.0}, "mean_barrier_eV": {"r²SCAN": 4.6, "r²SCAN+rVV10": 4.6, "PBEsol": 4.26, "HSE06": 4.59, "DD-PBE0": 4.63}, "methods_spread_percent_of_r²SCAN's": 8, "methods_agree_on_the_cells'_order": true, "rates": {"about": "log₁₀ of the rate a second of such a move, from each method's mean barrier, with an assumed prefactor of 10¹³ a second, no field, and the film and the charge unchanged. An error of 0.2 eV is 1.5 powers of ten at 400 °C.", "100 °C": {"r²SCAN": -49.1, "r²SCAN+rVV10": -49.1, "PBEsol": -44.5, "HSE06": -49.0, "DD-PBE0": -49.5, "r²SCAN's_slowest_and_fastest_cells": [-57.7, -40.4]}, "400 °C": {"r²SCAN": -21.4, "r²SCAN+rVV10": -21.4, "PBEsol": -18.9, "HSE06": -21.4, "DD-PBE0": -21.7, "r²SCAN's_slowest_and_fastest_cells": [-26.2, -16.6]}}, "by_cell": {"cell 1": {"search": "5 paths that a learned potential proposed, 167 pulls and 4 bands met 123 sites and 23 converged saddles, in 9,512 force calls, of which the last 4,903 gained little or nothing.", "barrier_eV": {"r²SCAN": 3.96, "r²SCAN+rVV10": 3.97, "PBEsol": 3.61, "HSE06": 3.9, "DD-PBE0": 3.93}, "r²SCAN": {"lowest_site": {"film's_bonds_changed": {"broken": {"Al–O": 1, "La–O": 10}, "made": {"La–O": 7}}, "neighbours_Å": "O 2.00, O 2.03, O 2.10, O 2.14, O 2.17, O 2.22", "guest's_Bader_charge_e": 2.68, "cell's_moment_μB": 0, "film's_strain_energy_eV": 10.97, "atoms_within_3.6_Å_of_the_guest_xyz": "O 1.87 0.16 0.70; O -0.32 -1.89 0.66; O 0.86 -0.01 -1.92; O -0.15 2.13 -0.15; O -1.93 -0.22 -0.98; O -1.06 0.26 1.93; La -2.57 2.03 -0.84; La 2.07 -2.08 1.67; O 1.70 -2.82 -1.01; La 3.03 0.75 -1.55; Al -2.36 -1.43 -2.17; Al -0.44 3.35 1.13"}, "highest_top": {"distance_from_the_lowest_site_Å": 8.3, "film's_bonds_changed_since_then": {"broken": {"Al–O": 2, "La–O": 11}, "made": {"Al–O": 3, "La–O": 11}}, "neighbours_Å": "O 1.91, O 1.93, O 1.96, O 2.07, O 2.78, O 2.94", "guest's_Bader_charge_e": 2.52, "cell's_moment_μB": 0, "film's_strain_energy_eV": 12.12, "atoms_within_3.6_Å_of_the_guest_xyz": "O 0.77 -1.15 -1.31; O 0.29 1.65 -0.95; O 1.39 0.18 1.37; O -2.01 0.22 0.44; O -0.16 -2.24 1.63; O -1.96 -0.11 -2.19; Al -2.76 -0.82 -0.89; Al -2.18 2.17 0.25; La 2.45 0.72 -1.76; O -1.14 2.58 1.62; La -0.22 0.65 3.29; La 2.34 -2.60 0.04"}, "hops": [{"top_eV": 3.5, "top_is": "the highest point of a pull or a band, as no saddle converged", "neighbours_at_the_top_Å": "O 1.95, O 2.02, O 2.03, O 2.06, O 2.35, O 2.52", "next_site_eV": 0.11, "neighbours_there_Å": "O 1.99, O 2.02, O 2.09, O 2.15, O 2.22, O 2.23", "guest_moves_Å": 0.0, "film's_largest_move_Å": 0.7, "lesser_sites_passed": 1}, {"top_eV": 3.25, "neighbours_at_the_top_Å": "O 1.99, O 2.01, O 2.03, O 2.04, O 2.07", "next_site_eV": 0.23, "neighbours_there_Å": "O 2.05, O 2.08, O 2.08, O 2.12, O 2.17, O 2.31", "guest_moves_Å": 4.5, "film's_largest_move_Å": 2.8, "lesser_sites_passed": 5}, {"top_eV": 3.85, "neighbours_at_the_top_Å": "O 1.95, O 1.98, O 2.03, O 2.12, O 2.42, O 2.74, O 3.00", "next_site_eV": 2.19, "neighbours_there_Å": "O 2.00, O 2.01, O 2.07, O 2.15, O 2.16, O 2.23", "guest_moves_Å": 3.0, "film's_largest_move_Å": 2.4, "lesser_sites_passed": 3}, {"top_eV": 3.96, "neighbours_at_the_top_Å": "O 1.91, O 1.93, O 1.96, O 2.07, O 2.78, O 2.94", "next_site_eV": 1.47, "neighbours_there_Å": "O 1.94, O 1.99, O 2.11, O 2.19, O 2.21, O 2.30", "guest_moves_Å": 3.3, "film's_largest_move_Å": 2.5, "lesser_sites_passed": 5}, {"top_eV": 2.85, "neighbours_at_the_top_Å": "O 1.97, O 1.97, O 2.03, O 2.07, O 2.16", "next_site_eV": 1.86, "neighbours_there_Å": "O 1.99, O 2.05, O 2.07, O 2.14, O 2.16, O 2.21", "guest_moves_Å": 0.9, "film's_largest_move_Å": 1.8, "lesser_sites_passed": 3}, {"top_eV": 3.64, "neighbours_at_the_top_Å": "O 1.91, O 1.91, O 2.03, O 2.09, O 2.77, O 2.94", "next_site_eV": 0.65, "neighbours_there_Å": "O 2.00, O 2.13, O 2.18, O 2.20, O 2.20, O 2.31, O 2.36", "guest_moves_Å": 2.2, "film's_largest_move_Å": 1.6}], "film's_bonds_changed_at_the_end": {"broken": {"La–O": 12}, "made": {"Al–O": 1, "La–O": 13}}, "lasting_change_in_the_film_eV": 0.19}}, "cell 2": {"search": "14 paths that a learned potential proposed, 298 pulls and 15 bands met 216 sites and 52 converged saddles, in 20,618 force calls, of which the last 4,837 gained little or nothing. It had gone on from a lower site that was found after it first ended.", "barrier_eV": {"r²SCAN": 5.24, "r²SCAN+rVV10": 5.23, "PBEsol": 4.92, "HSE06": 5.27, "DD-PBE0": 5.34}, "r²SCAN": {"lowest_site": {"film's_bonds_changed": {"broken": {"Al–O": 1, "La–O": 17}, "made": {"Al–O": 1, "La–O": 10}}, "neighbours_Å": "O 1.97, O 2.04, O 2.05, O 2.05, O 2.15, O 2.49", "guest's_Bader_charge_e": 2.62, "cell's_moment_μB": 0, "film's_strain_energy_eV": 9.87, "atoms_within_3.6_Å_of_the_guest_xyz": "O -0.86 -1.77 -0.01; O 1.94 0.46 -0.42; O -0.26 0.68 -1.91; O 0.09 1.27 1.60; O -2.02 0.73 0.17; O 1.48 -1.25 1.56; Al -1.66 1.30 1.81; Al 2.84 -0.65 0.57; Al -0.16 -0.37 -3.33; O 0.32 -2.00 -2.87; La -3.20 -1.38 0.42"}, "highest_top": {"distance_from_the_lowest_site_Å": 2.4, "film's_bonds_changed_since_then": {"broken": {"La–O": 13}, "made": {"La–O": 11}}, "neighbours_Å": "O 1.95, O 1.99, O 2.01, O 2.20, O 2.21", "guest's_Bader_charge_e": 2.63, "cell's_moment_μB": 0, "film's_strain_energy_eV": 10.41, "atoms_within_3.6_Å_of_the_guest_xyz": "O 1.26 0.31 -1.45; O -1.14 1.57 -0.42; O 1.11 -0.33 1.65; O 0.84 -2.02 -0.26; O -2.00 -0.87 0.34; Al -2.64 0.61 -0.47; Al 2.10 -1.30 -1.29; Al 1.05 -2.10 1.52; O 0.21 2.06 2.22; O -0.49 -2.62 2.03; Al -2.02 -2.44 1.24; O -1.48 -1.91 -2.43; O 3.43 -0.69 -0.29"}, "hops": [{"top_eV": 5.24, "neighbours_at_the_top_Å": "O 1.95, O 1.99, O 2.01, O 2.20, O 2.21", "next_site_eV": 3.89, "neighbours_there_Å": "O 1.94, O 2.02, O 2.04, O 2.07, O 2.21, O 2.77", "guest_moves_Å": 3.1, "film's_largest_move_Å": 2.1, "lesser_sites_passed": 2}, {"top_eV": 5.07, "neighbours_at_the_top_Å": "O 1.98, O 2.01, O 2.03, O 2.03, O 2.27, O 2.94", "next_site_eV": 0.59, "neighbours_there_Å": "O 1.98, O 1.99, O 2.10, O 2.10, O 2.16, O 2.35", "guest_moves_Å": 3.0, "film's_largest_move_Å": 3.0, "lesser_sites_passed": 6}, {"top_eV": 3.61, "top_is": "the highest point of a pull or a band, as no saddle converged", "neighbours_at_the_top_Å": "O 1.93, O 2.00, O 2.04, O 2.06, O 2.34, O 2.76, O 2.95", "next_site_eV": 2.15, "neighbours_there_Å": "O 1.96, O 1.99, O 2.06, O 2.08, O 2.33, O 2.33", "guest_moves_Å": 3.1, "film's_largest_move_Å": 1.1, "lesser_sites_passed": 4}, {"top_eV": 5.1, "neighbours_at_the_top_Å": "O 1.95, O 1.99, O 2.08, O 2.10, O 2.11, O 2.83", "next_site_eV": 3.01, "neighbours_there_Å": "O 2.02, O 2.04, O 2.07, O 2.08, O 2.20, O 2.25, O 2.75", "guest_moves_Å": 3.1, "film's_largest_move_Å": 1.7, "lesser_sites_passed": 1}, {"top_eV": 5.11, "top_is": "the highest point of a pull or a band, as no saddle converged", "neighbours_at_the_top_Å": "O 2.02, O 2.07, O 2.09, O 2.11, O 2.19, O 2.37", "next_site_eV": 3.25, "neighbours_there_Å": "O 2.01, O 2.01, O 2.03, O 2.06, O 2.12, O 2.40", "guest_moves_Å": 3.2, "film's_largest_move_Å": 1.5, "lesser_sites_passed": 3}, {"top_eV": 4.48, "neighbours_at_the_top_Å": "O 1.97, O 2.03, O 2.06, O 2.08, O 2.11, O 2.74", "next_site_eV": 3.96, "neighbours_there_Å": "O 1.89, O 2.00, O 2.02, O 2.06, O 2.15", "guest_moves_Å": 2.5, "film's_largest_move_Å": 1.7, "lesser_sites_passed": 1}], "film's_bonds_changed_at_the_end": {"broken": {"Al–O": 1, "La–O": 17}, "made": {"Al–O": 2, "La–O": 17}}, "lasting_change_in_the_film_eV": -0.4}}}, "run_times": ["further relaxations at one charge, in r²SCAN at the searches' cutoff, in our DFT code, 2 runs (106 atoms): 70 to 91 s each on one H100.", "a stretch of the search for hops, in r²SCAN at the searches' cutoff, in our DFT code, 6 runs (106 atoms): 392 to 627 s each on one H100.", "searches for saddles and their ends with a learned potential, and not DFT, 6 runs (106 atoms): 711 to 943 s each on one shared H100.", "saddles from proposed paths, in r²SCAN at the searches' cutoff, in our DFT code, 3 runs (106 atoms): 137 to 333 s each on one H100.", "single points in r²SCAN, with the search for lower states, in our DFT code, 9 runs (105 to 106 atoms): 72 to 626 s each on 8 vCPUs (AMD EPYC 9755).", "single points in r²SCAN, then r²SCAN+rVV10, then PBEsol, with the search for lower states, in our DFT code, 6 runs (106 atoms): 134 to 181 s each on 8 vCPUs (AMD EPYC 9755).", "single points in HSE06, then DD-PBE0, with the search for lower states, in our DFT code, 6 runs (106 atoms): 16 to 24 s each on one H100.", "relaxations of the film with the guest taken out, in r²SCAN at the searches' cutoff, in our DFT code, 3 runs (105 atoms): 647 to 1,068 s each on 4 vCPUs (AMD EPYC 9755)."]}